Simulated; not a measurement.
{"formula": "CrNi9In2", "space_group": "P4/mmm", "property": "magnetocrystalline anisotropy and orbital moments", "method": {"name": "r²SCAN with spin–orbit coupling, in the projected form, by second variation, summed by tetrahedra", "program": "dft", "known_error": "On 20 ferromagnetic metals in our tests, given their measured structures and orders, it had the measured easy direction for 16 and the anisotropy constant within a factor of two for 10, but another order can reverse its sign. r²SCAN has no unique form for spins that can tilt. On 60 random magnets with small cells, in the DFT code but with smearing, older PAW data and coarser k-meshes, the spin–orbit part in its multicollinear form, which we trust less, differed from the projected form's by a median of 21%, and had the other sign for 6. In the projected form, second variation came within 10% of self-consistent runs for 56 of the 58 of those that had both."}, "notes": ["The anisotropy is for 0 K, and includes the dipolar energy. We haven't tested the orbital moments against measurements.", "An element's sites are numbered as they come in the structure.", "The remaining notes are on the crystal's structure and ground state.", "r²SCAN puts the magnetic metals Cr, Fe and Co too low in energy beside many of their compounds, so one that has been made can seem unstable, most of all where that element is among its competing phases.", "r²SCAN can give a metal moments that are too large, or that the real one lacks, and can choose the wrong order."], "values": {"anisotropy_constant_MJ_per_m3": -0.034, "anisotropy_energy_meV_per_magnetic_atom": -0.031, "easy_plane_at_right_angles_to": "c", "direction_is_clear_of_the_k_point_error": false, "orbital_moments_μB": {"spins along c": {"Cr": 0.009, "Ni1": 0.035, "Ni2": 0.024, "Ni3": 0.015, "Ni4": 0.023}, "spins along [110]": {"Cr": 0.001, "Ni1": 0.028, "Ni2": 0.025, "Ni3": 0.023, "Ni4": 0.023}}}, "structure": {"cell": {"a": 3.643, "c": 10.877}, "sites": [["Cr", "1a", 0, 0, 0], ["Ni", "1c", 0.5, 0.5, 0], ["Ni", "2e", 0, 0.5, 0.5], ["Ni", "2h", 0.5, 0.5, 0.3278], ["Ni", "4i", 0, 0.5, 0.1531], ["In", "2g", 0, 0, 0.3281]], "relaxed_in": "r²SCAN", "starting_structure": "a guess, made by putting other elements into a structure that a learned potential had relaxed, and scaling its cell"}, "ground_state": {"method": "r²SCAN", "program": "dft", "energy_above_hull_meV_per_atom": 54, "magnetic_order": "ferrimagnetic"}, "notes_on_the_results": {"notes": ["Spin–orbit coupling is added to the collinear state by second variation. In r²SCAN the spin moments within atomic spheres are Cr 2.31, Ni1 −0.28, Ni2 −0.33, Ni3 −0.26, Ni4 −0.23 μB. The magnetic atoms are taken to be those of Cr.", "The spins come out lying in the plane at right angles to c. Along c they cost 0.0309 meV per magnetic atom more, so K = −0.0343 MJ/m³, to within about 0.0368 from the k-points and how they are summed. K is too near its error, so which direction is easier isn't settled.", "In meV per magnetic atom, the energy along [110] less that along c is made of −0.070 from spin–orbit coupling in second variation with smearing, +0.066 from removing the smearing and −0.027 from the dipolar fields between the atoms (without a sample's shape). Half the change in each element's spin–orbit energy is Cr −0.036, Ni −0.011, In −0.027. That splits what two elements cause together equally between them, and would add up to the first part if second order were exact. The shares leave out what removing the smearing adds, so they are at best a rough guide to which element causes the anisotropy.", "Orbital moments are means over a site's atoms, projected on orthogonalised (Löwdin) atomic orbitals, in second variation, and positive where parallel to the atom's spin.", "The dipolar part is summed over the spin density of the run without spin–orbit coupling. It leaves out each atom's field on itself, taking an atom to be all the points that lie nearest to it. With touching spheres as the atoms, it would be −0.0275 meV per magnetic atom, in place of −0.0272.", "In its projected form, r²SCAN sees the spin density only along the direction that is being tested, so a tilt of the spins away from that direction has no exchange field.", "The finest k-mesh has 2,304 points. The directions' energies are summed on it by tetrahedra, which have no smearing but converge more slowly with the k-mesh. The density, the spin and orbital moments and the elements' shares have a Gaussian smearing of 0.1 eV. The PAW data and the cutoff, of 528 eV, are the defaults of the DFT code."]}, "run_times": {"this_property": ["r²SCAN single point (12 atoms, 288 k-points, spin-polarised): 27 s on 4 vCPUs (Intel Xeon).", "NumPy and SciPy, dipolar sum over the spin density: 5 s on 4 vCPUs (Intel Xeon).", "r²SCAN single point with force-theorem magnetic anisotropy, continued from the converged state (12 atoms, 288 k-points, 2,304-point k-mesh for the non-self-consistent bands, spin-polarised): 3.6 min on 4 vCPUs (Intel Xeon).", "Together these used 17 vCPU-minutes."]}}